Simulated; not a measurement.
{"formula": "C4H8CuN2O6", "space_group": "P2_1/c", "property": "lattice thermal conductivity", "of": {"temperature_K": 300}, "method": {"name": "the phonons' Boltzmann equation with three-phonon, four-phonon and isotope scattering but none by spins, and wave-like tunnelling between branches, on forces from r²SCAN+rVV10", "program": "The DFT code, phono3py 4.13 and FourPhonon 1.3, with our own scripts for the force constants", "known_error": "In our tests near 300 K, some in PBEsol, crystals that were too anharmonic for this method or had imaginary modes came out at 0.3 to 4 times the measured value."}, "notes": ["The forces are those of the antiferromagnetic state that was calculated, at 0 K. Heat that the spins carry is left out, and so is their scattering of phonons. That scattering would lower the lattice's part, above all where the spins are disordered. In our test at 300 K, MnF₂, MnO and MnTe, and NiO and Fe₂O₃ with a U, came out at 0.7 to 1.4 times their measured conductivities, but Cr₂O₃ at 3.4 times.", "An element's sites are numbered in the order in which the structure lists them.", "Wavevectors q are in the reciprocal axes of the conventional cell.", "The remaining notes are on the crystal's structure and ground state.", "r²SCAN binds monovalent Cu in oxides too weakly against divalent Cu and the metal, by about 0.1 eV for each Cu atom in our test against measurement. So it makes Cu₂O unstable against CuO and Cu, though the real one is stable.", "Without a U, the gap in r²SCAN+rVV10 of a compound with moments on an open d shell can be several times too narrow.", "r²SCAN+rVV10 can choose the wrong magnetic order, or give one to a crystal that really has none."], "caution": "Some of these results are doubtful; see the notes after them.", "structure": {"cell": {"a": 7.595, "b": 7.839, "c": 7.84, "beta": 112.84}, "sites": [["N", "4e", 0.3695, 0.0905, 0.7575], ["H", "4e", 0.0945, 0.7237, 0.8204], ["H", "4e", 0.2645, 0.1342, 0.6393], ["H", "4e", 0.3369, 0.0357, 0.8599], ["H", "4e", 0.4243, 0.6846, 0.8245], ["Cu", "2a", 0, 0, 0], ["C", "4e", 0.0129, 0.2054, 0.293], ["C", "4e", 0.4493, 0.623, 0.7096], ["O", "4e", 0.076, 0.2305, 0.9531], ["O", "4e", 0.0705, 0.0642, 0.2589], ["O", "4e", 0.3141, 0.5883, 0.5622]], "relaxed_in": "r²SCAN+rVV10", "starting_structure": "a measured one from the Crystallography Open Database"}, "values": {"conductivity_W_per_m_K": null}, "ground_state": {"method": "r²SCAN+rVV10", "program": "dft", "energy_above_hull_meV_per_atom": 155, "magnetic_order": "antiferromagnetic"}, "notes_on_the_results": {"notes": ["The conductivity isn't settled, since the calculation gives its phonons a mean width of 66.9% of their frequencies, counting none as over 100%, which is too wide for the method, whose limit is 8%. That width may be the method's error, since the crystal has stiff bonds, with phonons up to 3462 cm⁻¹, and where such bonds swing, as in a molecular ion, this method can overstate four-phonon scattering. Without four-phonon scattering, whose calculated rates are unsure once they are so high, the mean width would be 6.4%. The fitted force constants give no imaginary phonon.", "Much of the heat would pass by tunnelling between modes, which this method overestimates in a crystal of weakly bound layers, chains or molecules. The solution itself came to 1.96 W/(m K), as a mean over directions. That and the figures below may be far off, and count as no values. In our tests, crystals that were too anharmonic mostly came out at 0.4 to 0.9 times their measured conductivities, but CuI at 4 times. The force constants were fitted to the forces in 70 randomly displaced supercells, with Born charges found by perturbation theory with PBEsol+U, on the crystal as relaxed in that, with a U of 7 eV on Cu.", "By direction, the solution came to 1.80 W/(m K) along a, 1.25 along b and 2.75 along c, and its principal values are 1.25, 1.79 and 2.85. The lowest lies along b. The lowest isn't settled, since much of it is tunnelling between modes, which this method overestimates across weakly bound layers or chains.", "The heat capacity is 1.89 MJ/(m³ K). In displacements as large as classical thermal motion's, the cubic forces are 15% of the harmonic ones. The strongest bonds set that figure, which says little of a loosely held atom. Over all the modes, most of which carry little heat, the phonons' widths are on average 66.9% of their frequencies, and would be 6.4% without four-phonon scattering. Four-phonon collisions make 58% of the scattering of those that carry the heat.", "Half of the heat is carried by phonons below 270 cm⁻¹, and nine tenths below 388, in a spectrum that reaches 3462 and whose widest gap runs from 1744 to 2987. Half is carried by free paths of over 0.46 nm, in modes that hold 2.5% of the heat capacity. Half is carried by phonons that are faster than 2.0 km/s, and half by those that live longer than 0.21 ps. These medians follow whichever modes still carry the heat, so more scattering can raise them.", "By frequency, in steps of 50 cm⁻¹ from zero, the shares of the heat are 30, 9, 5, 2, 1, 13, 9, 24 and 4%, with 1% above 450. By branch, counted from the lowest at each wavevector, the first 6 carry 7, 11, 12, 2, 2 and 1%, and the other 120 together 65%.", "These are the 8 modes with the largest shares of the heat on this mesh of 125 wavevectors, each with its number of equivalent wavevectors, its frequency, speed and lifetime, and their joint share: branch 3 at q = (0, 0, 1/5), ×2, 44 cm⁻¹, 4.2 km/s, 0.81 ps, 5.9%; branch 2 at q = (0, 1/5, 0), ×2, 26 cm⁻¹, 2.7 km/s, 0.81 ps, 2.3%; branch 2 at q = (0, 0, 1/5), ×2, 26 cm⁻¹, 2.8 km/s, 0.58 ps, 1.8%; branch 3 at q = (0, 1/5, 0), ×2, 34 cm⁻¹, 3.1 km/s, 0.39 ps, 1.5%; branch 2 at q = (0, 1/5, 1/5), ×4, 27 cm⁻¹, 2.1 km/s, 0.43 ps, 1.4%; branch 1 at q = (0, 1/5, 0), ×2, 11 cm⁻¹, 1.3 km/s, 1.9 ps, 1.2%; branch 2 at q = (1/5, 1/5, −1/5), ×4, 24 cm⁻¹, 1.8 km/s, 0.50 ps, 1.1%; branch 52 at q = (1/5, 2/5, −2/5), ×4, 373 cm⁻¹, 3.4 km/s, 0.25 ps, 1.1%. The modes nearest Γ also stand for the longer waves that the mesh misses, so their shares, and those of the lowest frequencies, depend on the mesh. The four-phonon rates are sampled at random, so the lifetime and share of a mode that is scattered mostly that way can be far off.", "It would be 18% higher without four-phonon scattering, the same with one isotope of each element, and the same by relaxation times, which treat every collision as resisting the flow. Tunnelling between modes gives 96% of it, or 1.9 W/(m K), which is left out of the shares of the heat above. In grains of 100 nm, whose walls scatter every phonon, it is 1.96 W/(m K), or 100% as much. That includes 1.9 W/(m K) of tunnelling, which was calculated again with the walls' scattering added to the modes' widths. Of the heat in those grains, tunnelling aside, half is carried below 271 cm⁻¹ and nine tenths below 388, and the lowest three branches carry 30%. Tunnelling isn't calculated again for the mean values without four-phonon scattering and with one isotope of each element, but is held at 1.9 W/(m K).", "By the fitted force constants, the lowest optical mode at Γ is 53 cm⁻¹, with 58% of its kinetic energy on O (32% on O3 and 15% on O1) and 30% on C (18% on C2 and 12% on C1); and the lowest mode of the waves that double the cell, at q = (1/2, 0, 0), is 19 cm⁻¹, moving the atoms mostly along b, with 46% of its kinetic energy on O (18% on O3 and 15% on O1), 30% on Cu and 14% on C (12% on C1). Under 40 cm⁻¹ the fit can be off by tens of cm⁻¹, and can hide a weak instability. A mode can be low because its atoms are heavy, so these shares needn't show which atom is held most loosely.", "At 300 K its phonons are strongly damped. Heat then also shifts their frequencies, which is left out, and can change the value by a third or more. The widths and the four-phonon share may be too high, and the conductivity too low, since the crystal has stiff bonds, with phonons up to 3462 cm⁻¹, and where such bonds swing, as in a molecular ion, this method can overstate four-phonon scattering. Hydrogen's zero-point motion is large, and its effect on the force constants is left out. In our test, r²SCAN gave LiH 1.5 times its measured conductivity, and NaH 3 times a pressed pellet's.", "In its harmonic spectrum, by frozen waves, a mode at Γ or on the zone's boundary is too soft, beside the calculation's noise, to be sure of its frequency or that it's real."]}, "run_times": {"this_property": ["Drawing of randomly displaced supercells: 7 s on 4 vCPUs (AMD EPYC).", "r²SCAN+rVV10 single point, 74 runs (spin-polarised): from 16 s (126 atoms, 6 k-points) to 3.3 min (210 atoms, 2×2×2 k-mesh) on 16 vCPUs, summing to 72 min.", "PBEsol+U single point, 2 runs (42 atoms, 3×3×3 k-mesh, spin-polarised): 7 to 20 s each on 16 vCPUs.", "PBEsol+U search for the lowest filling of the orbitals (42 atoms, 6 k-points, spin-polarised, light settings): 23 s on 4 vCPUs (Intel Xeon).", "PBEsol+U relaxation, 2 runs (42 atoms, spin-polarised): 26 s (90 k-points, 2 steps) and 84 s (3×3×3 k-mesh, 12 steps) on 16 vCPUs.", "PBEsol+U single point with band energies, 2 runs (42 atoms, 90 k-points, spin-polarised): 54 s (bands at 59 k-points) and 77 s (bands at 107 k-points) on 16 vCPUs (Intel Xeon).", "PBEsol+U DFPT permittivity and Born charges with their ground state (42 atoms, 32 k-points, further k-points of its own for the field's response, spin-polarised): 73 s on 16 vCPUs (AMD EPYC).", "phono3py and FourPhonon, phonon Boltzmann transport with three-phonon scattering and randomly sampled four-phonon processes, after a fit of force constants to given forces (42 atoms, 125 three-phonon q-points): 19 min on 16 vCPUs (AMD EPYC).", "Together these used 26 vCPU-hours."]}}